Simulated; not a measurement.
{"formula": "PrY3S6", "space_group": "P2_1/m", "property": "surface energy and band edges", "of": {"face": "(1 0 0)", "terminations": ["S, with Y at 0.57 Å beneath it as cut", "S, with Y at 0.36 Å and S at 0.82 Å beneath it as cut"]}, "method": {"name": "r²SCAN on a slab, with HSE06 for the band edges that are marked so", "program": "our DFT code", "known_error": "In our tests on ten faces, ionisation energies were on average 0.4 eV off in HSE06 and 0.8 in r²SCAN, and up to 1.1 and 1.7 too low (MgO), and seven faces' affinities 0.3 and 0.4 eV off on average, and up to 0.9 and 1.2; the surface energy is untested."}, "notes": ["The cut breaks 8.8 Y–S (2.71 to 2.93 Å) and 4.4 Pr–S (3.05 Å) bonds per nm², for the two new faces together.", "The slab's two sides differ, so its energy and stress are their means, and any pair of numbers is in the order of the terminations.", "The band edges leave out the 4f levels of Pr, which may really lie in the gap and set the ionisation energy or the affinity.", "The slab is bare and stoichiometric. A learned potential (PET-OMat) chose its cut and starting positions, from which r²SCAN relaxed it, with its middle held. A reconstruction may have been missed.", "The remaining notes are on the crystal's structure and ground state.", "Pr is calculated as trivalent, with its 4f electrons held in the core, so their moment and levels are left out. Its PAW file is pslibrary's, regenerated with an added f projector that was set by agreement with VASP.", "The gap in r²SCAN is typically 20 to 30% too narrow, by our tests."], "values": {"mean_surface_energy_J_per_m2": 0.82, "ionisation_energy_eV": [5.31, 5.41], "electron_affinity_eV": [3.95, 4.04], "ionisation_energy_hse06_eV": [5.66, 5.75], "electron_affinity_hse06_eV": [3.82, 3.9], "mean_tensile_surface_stress_averaged_over_directions_N_per_m": 0.1, "outer_atoms_move_out_from_slab_middle_A": [{"S": 0.0}, {"S": 0.17}]}, "structure": {"cell": {"a": 11.099, "b": 4.003, "c": 11.377, "beta": 108.72}, "sites": [["Pr", "2e", 0.0493, 0.25, 0.1947], ["Y", "2e", 0.1616, 0.25, 0.5867], ["Y", "2e", 0.441, 0.25, 0.3325], ["Y", "2e", 0.6803, 0.25, 0.0023], ["S", "2e", 0.118, 0.25, 0.963], ["S", "2e", 0.3951, 0.25, 0.5586], ["S", "2e", 0.4774, 0.25, 0.1114], ["S", "2e", 0.7349, 0.25, 0.7723], ["S", "2e", 0.8038, 0.25, 0.2515], ["S", "2e", 0.9181, 0.25, 0.5937]], "relaxed_in": "r²SCAN", "starting_structure": "a calculated one from the Materials Project", "slab": {"atoms": 40, "thickness_A": 21.0, "surface_cell": {"a": 4.0, "b": 11.38, "gamma": 90.0}}}, "ground_state": {"method": "r²SCAN", "program": "our DFT code", "energy_above_hull_meV_per_atom": 0, "magnetic_order_without_4f_moments": "none"}, "run_times": {"this_property": ["The learned potential PET-OMat, first guess at the structure, which DFT may not use (20 atoms): 10 s on 4 vCPUs (AMD EPYC).", "The learned potential PET-OMat, screening and relaxations of candidate slabs, 3 runs (at most 128 atoms): from 36 s (1 face) to 6.0 min (13 faces) on 16 vCPUs, summing to 8.2 min.", "Our DFT code, r²SCAN relaxation in a fixed cell, 6 runs (cell with vacuum): from 14 s (20 atoms, 8 k-points, 5 steps) to 1.9 min (100 atoms, 4 k-points, 7 steps) on 16 vCPUs (AMD EPYC), summing to 4.0 min.", "Our DFT code, r²SCAN single point, 7 runs: from 9 s (20 atoms, 70 k-points) to 62 s (100 atoms, 7 k-points, cell with vacuum) on 16 vCPUs (AMD EPYC), summing to 2.6 min.", "Our DFT code, r²SCAN single point, 7 runs (20 atoms): from 14 s (6 k-points, cell with vacuum) to 30 s (10 k-points, cell with vacuum) on 4 vCPUs (AMD EPYC), summing to 2.2 min.", "Our DFT code, r²SCAN single point with band energies, 3 runs (cell with vacuum): from 28 s (40 atoms, 10 k-points, bands at 21 k-points) to 2.4 min (100 atoms, 7 k-points, bands at 15 k-points) on 16 vCPUs (AMD EPYC), summing to 3.6 min.", "Our DFT code, r²SCAN single point with band energies, 2 runs (20 atoms, bands at 1 k-point): 16 s (18 k-points) and 21 s (36 k-points) on 4 vCPUs (AMD EPYC).", "Our DFT code, HSE06 single point, 2 runs: 11 min (20 atoms, 36 k-points) and 20 min (60 atoms, 4 k-points, cell with vacuum) on 32 vCPUs (AMD EPYC).", "Our DFT code, HSE06 single point, 2 runs (20 atoms, 6 k-points, cell with vacuum): 1.9 to 2.5 min each on 16 vCPUs (AMD EPYC).", "Together these used 23 vCPU-hours.", "These runs were for 3 cuts of its faces together."]}}